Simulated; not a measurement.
{"formula": "Cs2HgSn3Se8", "space_group": "P2_12_12_1", "property": "a calculation that gave no result", "of": "the gap in a hybrid made for molecules, with unscreened exchange at long range", "method": {"name": "a long-range corrected hybrid, starting from the crystal as relaxed in r²SCAN+rVV10", "program": "The DFT code and perhaps", "settings": {"hybrid": "CAM-B3LYP"}, "in_general": "CAM-B3LYP (Yanai et al., 2004) and LC-ωPBE (Vydrov and Scuseria, 2006) lack a crystal's screening. Spin–orbit coupling and zero-point motion are left out. Allowing for those, in our tests CAM-B3LYP's gaps were 1 to 3 eV too wide in semiconductors and main-group oxides, and LC-ωPBE's 4 to 5, reaching 5 and 7 with partly filled d shells. CAM-B3LYP was within about 1 eV in alkali halides and alkaline-earth fluorides. The DFT code gives the levels and the moments. Our own scripts find the band edges, taking levels between the k-mesh's points from a like hybrid of shorter range."}, "notes": ["Its times may leave out other runs that it had begun."], "structure": {"cell": {"a": 7.962, "b": 12.639, "c": 18.569}, "sites": [["Cs", "4a", 0.2394, 0.1851, 0.1577], ["Cs", "4a", 0.2493, 0.119, 0.5487], ["Hg", "4a", 0.016, 0.9972, 0.3464], ["Sn", "4a", 0.0091, 0.4787, 0.6537], ["Sn", "4a", 0.2329, 0.4245, 0.9843], ["Sn", "4a", 0.2396, 0.4425, 0.3237], ["Se", "4a", 0.0068, 0.117, 0.9494], ["Se", "4a", 0.0144, 0.1077, 0.7379], ["Se", "4a", 0.0263, 0.8744, 0.2286], ["Se", "4a", 0.0357, 0.8666, 0.4594], ["Se", "4a", 0.2359, 0.6347, 0.1593], ["Se", "4a", 0.2347, 0.6236, 0.955], ["Se", "4a", 0.2393, 0.8584, 0.8509], ["Se", "4a", 0.2428, 0.6419, 0.354]], "relaxed_in": "r²SCAN+rVV10", "starting_structure": "a measured one from the Crystallography Open Database"}, "notes_on_the_results": {"notes": ["The run of CAM-B3LYP didn't finish."]}, "run_times": {"this_calculation": ["CAM-B3LYP single point (56 atoms, 4 k-points): 98 min on 32 vCPUs (Intel Xeon).", "The DFT code, double-range-separated hybrid single point with band energies, unfinished (56 atoms, 4 k-points, bands at 1 k-point): 13 h on 32 vCPUs (AMD EPYC).", "Together these used 452 vCPU-hours."]}}